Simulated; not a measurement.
{"formula": "Sr2PbCdCl8", "space_group": "P2/m", "property": "band gap", "method": {"name": "HSE06, without phonons or spin–orbit coupling, but for the values that name the coupling", "program": "dft", "known_error": "In our tests on ten halides of Tl or Pb, HSE06 without spin–orbit coupling missed the measured gap by 0.3 eV on average, either way."}, "notes": ["The change that spin–orbit coupling makes to the gap is from HSE06 made self-consistent with it.", "In our tests on five halides of Tl or Pb, HSE06's gap with the coupling was 0.4 to 1.0 eV narrower than the measured one.", "Coordinates of k are in the reciprocal axes of the conventional cell."], "values": {"band_gap_eV": 4.88, "gap_type": "indirect", "valence_top_at": "zone-boundary point k = (0.5, 0.5, 0)", "conduction_bottom_at": "zone-boundary point k = (0.5, 0, 0)", "least_direct_gap_eV": 5.06, "least_direct_gap_at": "zone-boundary point k = (0.5, 0, 0)", "band_gap_with_spin_orbit_eV": 4.32, "least_direct_gap_with_spin_orbit_eV": 4.51}, "structure": {"cell": {"a": 6.376, "b": 8.621, "c": 6.487, "beta": 90.48}, "sites": [["Sr", "2i", 0, 0.258, 0], ["Pb", "1g", 0.5, 0, 0.5], ["Cd", "1h", 0.5, 0.5, 0.5], ["Cl", "2m", 0.2478, 0, 0.136], ["Cl", "2n", 0.2619, 0.5, 0.1647], ["Cl", "4o", 0.2656, 0.2698, 0.6409]], "relaxed_in": "r²SCAN+rVV10", "starting_structure": "a calculated one from the Alexandria database"}, "ground_state": {"method": "r²SCAN+rVV10", "program": "dft", "energy_above_hull_meV_per_atom": 72, "band_gap_eV": 4.24, "band_gap_with_spin_orbit_eV": 3.7, "magnetic_order": "none"}, "run_times": {"this_property": ["HSE06 single point with band energies, 2 runs (12 atoms): 11 s (16 k-points, bands at 5 k-points) and 12 s (12 k-points, bands at 2 k-points) on 16 vCPUs (Intel Xeon).", "HSE06+SOC single point with band energies (12 atoms, 12 k-points, bands at 2 k-points): 83 s on 16 vCPUs (Intel Xeon).", "Together these used 28 vCPU-minutes."]}}